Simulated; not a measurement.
{"conductor": "NiSi2 (fluorite)", "space_group": "Fm-3m (225)", "shape": "a free-standing (100) film with both faces ending in Si", "atoms_in_the_bare_cut's_repeat": "Ni10Si22", "nominal_thickness_nm_at_r²SCAN's_lattice": 2.87, "series": ["The (100) films of NiSi2 (fluorite) with both faces ending in Si", "Conductors' bare films of about 3 nm in thickness"], "about": "The ballistic conductance counts the channels that are open along the current, with the atoms at rest. It's the most that this perfect periodic structure could pass, with ideal contacts, and isn't a resistivity: a real line conducts far less once it's longer than a mean free path, and roughness can scatter its surface's states most.", "method": "Plane-wave PAW DFT in VASP, in r²SCAN, PBEsol and RPBE, at 450 eV, with the datasets Si and Ni, about 15 Å of vacuum and no dipole correction. The structure is r²SCAN's, and in PBEsol and RPBE it's scaled evenly to that method's own bulk volume, without being relaxed again. The self-consistent run, which gives the work function, has a Gaussian smearing of 0.06 eV, and k-points that span 60 Å or more. In its fixed potential we took the bands and their slopes at 78 k-points in r²SCAN. Our own script then continued each level linearly across its cell of that mesh, found the chemical potential at 300 K, and averaged the number of open channels over the electrons' energies. The bulk's values are calculated likewise, along the same direction. The nominal thickness is that of a layer that holds the conductor's atoms at the bulk's mean volume for an atom. The excess energy is at 0 K, over as much of the bulk crystal as its atoms make, with the rest as diamond Si. That is a lower bound, as the conductor may form a richer compound before it can stand beside that element. 1 fΩ m² is 10⁻¹⁵ Ω m², and one quantum is 77.5 µS.", "structure_found_by": "It's a flat cut through the crystal. It keeps r²SCAN's bulk lattice along its plane, in the shortest repeat. PBEsol relaxed all its atoms, both as cut and from a shaken start with no symmetry. The shaken one ended no lower, to within 9 meV, so r²SCAN then relaxed the other. Longer repeats and other packings weren't searched, so it needn't be the lowest form, and a real film might reconstruct or break up. r²SCAN's relaxation has 0.1 eV of smearing, and k-points that span 40 Å or more. With those it also tried a start with parallel moments and one with mixed signs. No moment of 0.1 μB stayed that lowers the cell by 3 meV, so the final runs start with no spin.", "tests": "Our sums gave free electrons' exact conductance within 1% in one, two and three dimensions, but they can miscount at a node or a small gap, usually upwards, unless the mesh there is very fine. Several metals' bulk conductances are within about 1% of those that a second code, our DFT code, gave by another method, and CoSi's and CuAl2's within 3%. A finer mesh moved most tested bulks' by at most about 1%. In seven films, of Cu, Ru, Mo, NiAl, MoP, CoSi and NbAs, a cutoff of 600 eV, 5 Å more vacuum, denser k-points or a finer mesh for the bands moved r²SCAN's conductance by at most 1.1%, its excess energy by 0.4% and its work function by 0.03 eV (0.7%). ", "lab_check": "The conductance hasn't been checked against measurements. The work functions missed our check, on 24 clean faces of ten elements, in films of 1.5 nm or more, against Derry, Kern and Worth's recommended values (as arXiv:1902.07811 quotes them). On average r²SCAN's were 0.28 eV (5.9%) off, PBEsol's 0.20 eV (4.2%) and RPBE's 0.41 eV (8.7%), mostly too low, where our mark was 5%. Their changes between faces were 38 to 43% off, against a mark of 35%, though about 89% had the right sign.", "results": {"r²SCAN": {"ballistic_conductance_along": {"[011]": {"in_quanta_of_2e2_over_h_per_nm_of_width": 22.3, "per_area_of_the_cross_section_per_fOhm_m2": 0.601, "the_bulk's_per_fOhm_m2": 0.551, "over_the_bulk's": 1.09, "quanta_with_the_chemical_potential_shifted_by_eV": {"-0.2": 18.5, "-0.1": 20.0, "+0.1": 22.8, "+0.2": 23.0}, "conductivity_over_the_bulk's_if_all_states_had_one_lifetime": 1.05}, "[001]": {"in_quanta_of_2e2_over_h_per_nm_of_width": 21.4, "per_area_of_the_cross_section_per_fOhm_m2": 0.577, "the_bulk's_per_fOhm_m2": 0.522, "over_the_bulk's": 1.1, "quanta_with_the_chemical_potential_shifted_by_eV": {"-0.2": 17.9, "-0.1": 19.2, "+0.1": 21.5, "+0.2": 21.3}, "conductivity_over_the_bulk's_if_all_states_had_one_lifetime": 1.05}}, "density_of_states_at_the_chemical_potential_per_eV_and_atom_of_the_conductor": 0.278, "the_bulk's_density_of_states": 0.272, "work_function_eV": 4.85, "excess_energy_eV_per_atom": 0.093, "excess_energy_per_nominal_surface_J_m2": 1.65}, "PBEsol": {"lengths_scaled_by": 1.0016, "ballistic_conductance_along": {"[011]": {"in_quanta_of_2e2_over_h_per_nm_of_width": 23.2, "per_area_of_the_cross_section_per_fOhm_m2": 0.624, "the_bulk's_per_fOhm_m2": 0.584, "over_the_bulk's": 1.07, "quanta_with_the_chemical_potential_shifted_by_eV": {"-0.2": 19.0, "-0.1": 20.4, "+0.1": 24.4, "+0.2": 24.3}, "conductivity_over_the_bulk's_if_all_states_had_one_lifetime": 0.988}, "[001]": {"in_quanta_of_2e2_over_h_per_nm_of_width": 21.9, "per_area_of_the_cross_section_per_fOhm_m2": 0.591, "the_bulk's_per_fOhm_m2": 0.552, "over_the_bulk's": 1.07, "quanta_with_the_chemical_potential_shifted_by_eV": {"-0.2": 18.4, "-0.1": 19.3, "+0.1": 23.1, "+0.2": 22.7}, "conductivity_over_the_bulk's_if_all_states_had_one_lifetime": 0.988}}, "density_of_states_at_the_chemical_potential_per_eV_and_atom_of_the_conductor": 0.301, "the_bulk's_density_of_states": 0.29, "work_function_eV": 4.78, "excess_energy_eV_per_atom": 0.084, "excess_energy_per_nominal_surface_J_m2": 1.49}, "RPBE": {"lengths_scaled_by": 1.0172, "ballistic_conductance_along": {"[011]": {"in_quanta_of_2e2_over_h_per_nm_of_width": 22.7, "per_area_of_the_cross_section_per_fOhm_m2": 0.602, "the_bulk's_per_fOhm_m2": 0.595, "over_the_bulk's": 1.01, "quanta_with_the_chemical_potential_shifted_by_eV": {"-0.2": 20.6, "-0.1": 21.4, "+0.1": 25.2, "+0.2": 25.6}, "conductivity_over_the_bulk's_if_all_states_had_one_lifetime": 0.953}, "[001]": {"in_quanta_of_2e2_over_h_per_nm_of_width": 21.7, "per_area_of_the_cross_section_per_fOhm_m2": 0.576, "the_bulk's_per_fOhm_m2": 0.569, "over_the_bulk's": 1.01, "quanta_with_the_chemical_potential_shifted_by_eV": {"-0.2": 20.1, "-0.1": 20.5, "+0.1": 23.9, "+0.2": 23.8}, "conductivity_over_the_bulk's_if_all_states_had_one_lifetime": 0.953}}, "density_of_states_at_the_chemical_potential_per_eV_and_atom_of_the_conductor": 0.281, "the_bulk's_density_of_states": 0.3, "work_function_eV": 4.66, "excess_energy_eV_per_atom": 0.078, "excess_energy_per_nominal_surface_J_m2": 1.33}}, "agreement_on_the_conductance_per_area": {"[011]": {"range_across_methods_as_percent_of_their_mean": 4, "it_is": "within 3% of the bulk's in at least one method"}, "[001]": {"range_across_methods_as_percent_of_their_mean": 3, "it_is": "within 3% of the bulk's in at least one method"}}, "inside_the_film": {"about": "In r²SCAN. The shares of the conductance along [011] weigh each state by its projections on the atoms' spheres, which favour d orbitals.", "layers": 21, "spacings_of_the_top_layers_in_the_bulk_and_here_A": [[1.346, 1.498], [1.346, 1.246], [1.346, 1.351]], "percent_of_the_conductance_by_layer_from_the_top": [["Si2", 8.6], ["Ni", 7.3], ["Si2", 2.8], ["Ni", 5.2], ["Si2", 2.7], ["Ni", 4.8], ["Si2", 2.7], ["Ni", 5.2], ["Si2", 3.1], ["Ni", 6.0], ["Si2", 3.2], ["Ni", 6.0], ["Si2", 3.1], ["Ni", 5.2], ["Si2", 2.7], ["Ni", 4.8], ["Si2", 2.7], ["Ni", 5.2], ["Si2", 2.8], ["Ni", 7.3], ["Si2", 8.6]], "surface_states": {"about": "States with over three quarters of their weight within 5 Å of the outermost atoms. We haven't tested which of them are topological.", "percent_of_the_conductance": 30, "percent_of_the_atoms_that_lie_there": 38}}, "structure_in_r²SCAN": {"repeat_A": [[3.8064, 0.0, 0.0], [0.0, 3.8064, 0.0]], "currents'_directions": {"[011]": [1.0, 0.0, 0.0], "[001]": [0.707, 0.707, 0.0]}, "atoms_A": [["Si", 3.806, 1.903, 7.46], ["Si", 1.903, 0.0, 7.46], ["Ni", 1.903, 1.903, 8.958], ["Si", 1.903, 0.0, 10.204], ["Si", 3.806, 1.903, 10.204], ["Ni", 3.806, 0.0, 11.555], ["Si", 3.806, 1.903, 12.867], ["Si", 1.903, 0.0, 12.867], ["Ni", 1.903, 1.903, 14.212], ["Si", 1.903, 0.0, 15.551], ["Si", 3.806, 1.903, 15.551], ["Ni", 3.806, 0.0, 16.888], ["Si", 3.806, 1.903, 18.239], ["Si", 1.903, 0.0, 18.239], ["Ni", 1.903, 1.903, 19.586], ["Si", 1.903, 0.0, 20.95], ["Si", 3.806, 1.903, 20.95], ["Ni", 3.806, 0.0, 22.314], ["Si", 3.806, 1.903, 23.661], ["Si", 1.903, 0.0, 23.661], ["Ni", 1.903, 1.903, 25.012], ["Si", 1.903, 0.0, 26.349], ["Si", 3.806, 1.903, 26.349], ["Ni", 3.806, 0.0, 27.688], ["Si", 3.806, 1.903, 29.033], ["Si", 1.903, 0.0, 29.033], ["Ni", 1.903, 1.903, 30.345], ["Si", 1.903, 0.0, 31.696], ["Si", 3.806, 1.903, 31.696], ["Ni", 3.806, 0.0, 32.942], ["Si", 3.806, 1.903, 34.44], ["Si", 1.903, 0.0, 34.44]]}, "run_times": ["r²SCAN relaxation of a bulk crystal, in VASP, 4 runs (2 to 3 atoms): 14 to 37 s each on 16 vCPUs (AMD EPYC, Intel Xeon).", "r²SCAN bands of a bulk crystal, in VASP (3 atoms): 272 s on 32 vCPUs (AMD EPYC).", "PBEsol relaxation of a bulk crystal, in VASP, 4 runs (2 to 3 atoms): 5 to 131 s each on 16 vCPUs (AMD EPYC, Intel Xeon).", "PBEsol bands of a bulk crystal, in VASP (3 atoms): 109 s on 32 vCPUs (AMD EPYC).", "RPBE relaxation of a bulk crystal, in VASP, 4 runs (2 to 3 atoms): 10 to 18 s each on 16 vCPUs (AMD EPYC, Intel Xeon).", "RPBE bands of a bulk crystal, in VASP (3 atoms): 127 s on 32 vCPUs (AMD EPYC).", "PBEsol relaxation of a film, in VASP, 2 runs (32 atoms): 183 to 654 s each on 32 vCPUs (Intel Xeon).", "r²SCAN relaxation of a film, in VASP (32 atoms): 1,013 s on 32 vCPUs (Intel Xeon).", "r²SCAN single point of a film, in VASP, 2 runs (32 atoms): 1,130 to 1,826 s each on 32 vCPUs (AMD EPYC).", "r²SCAN bands of a film, in VASP (32 atoms): 2,949 s on 32 vCPUs (Intel Xeon).", "r²SCAN single point of a bulk crystal, in VASP, 2 runs (2 to 3 atoms): 27 to 56 s each on 16 vCPUs (AMD EPYC, Intel Xeon).", "PBEsol bands of a film, in VASP (32 atoms): 787 s on 32 vCPUs (Intel Xeon).", "PBEsol single point of a bulk crystal, in VASP, 2 runs (2 to 3 atoms): 9 to 50 s each on 16 vCPUs (AMD EPYC, Intel Xeon).", "RPBE bands of a film, in VASP (32 atoms): 665 s on 32 vCPUs (AMD EPYC).", "RPBE single point of a bulk crystal, in VASP, 2 runs (2 to 3 atoms): 9 to 28 s each on 16 vCPUs (AMD EPYC, Intel Xeon)."]}